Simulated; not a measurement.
{"formula": "GaAs", "space_group": "F-43m", "property": "the electronic permittivity and Born charges in a chosen functional, on the same structure", "method": {"name": "the electrons' response, starting from the crystal as relaxed in r²SCAN", "program": "our DFT code", "settings": {"functional": "pbesol"}, "run_in": "PBEsol", "as_run": ["Our DFT code calculated the response to a field by perturbation theory in PBEsol, on the structure from r²SCAN."], "by_quantity": ["birefringence: PBEsol, on the structure from r²SCAN, of the electrons alone, at long wavelengths; in size", "electronic permittivity: PBEsol, on the structure from r²SCAN", "refractive index: PBEsol, on the structure from r²SCAN, of the electrons alone, at long wavelengths"], "in_general": "Perturbation theory in the chosen functional, with no U, gives the electrons' response to a uniform field, with local fields and exchange and correlation. The structure and magnetic order stay the ground state's, so a difference between functionals is the electrons' alone. Against about 20 crystals' measurements, the mean permittivity in PBEsol was typically 10% high, in r²SCAN 4% high and in HSE06 2% off, more at narrow gaps. Our DFT code, or in a repeat VASP, gives the permittivity and the Born charges, and our own scripts impose the crystal's symmetry and the charges' sum rule, and take square roots for the indices."}, "notes": ["Our DFT code calculated the response to a field by perturbation theory in PBEsol, on the structure from r²SCAN."], "structure": {"cell": {"a": 5.666}, "sites": [["Ga", "4a", 0, 0, 0], ["As", "4c", 0.25, 0.25, 0.25]], "relaxed_in": "r²SCAN", "starting_structure": "a measured one from the Crystallography Open Database"}, "values": {"electronic_permittivity_in_PBEsol": 14.41, "refractive_index_in_PBEsol": 3.795, "birefringence_in_PBEsol": 0}, "notes_on_the_results": {"notes": ["Electronic permittivity ε∞, with the ions held: 14.41. Well below the gap and above the vibrations, the mean gives a refractive index of 3.795.", "Born charges in e, as means over directions: Ga +2.12, As −2.12."]}, "run_times": {"this_calculation": ["Our DFT code, PBEsol single point (2 atoms, 8×8×8 k-mesh): 3 s on 4 vCPUs (Intel Xeon).", "Our DFT code, PBEsol DFPT permittivity and Born charges with their ground state (2 atoms, 8×8×8 k-mesh, 10×10×10 non-uniform k-mesh for the field's response in a reduced basis): 58 s on 4 vCPUs (Intel Xeon).", "Together these used 4.1 vCPU-minutes."]}}